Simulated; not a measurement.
{"formula": "Nb4SiSe8", "space_group": "R3m", "property": "electric field gradients and quadrupole couplings", "method": {"name": "r²SCAN", "program": "dft", "known_error": "In our tests on 74 crystals, none a known magnet or with a U, 83 quadrupole couplings lay typically 10% from the measured ones, but small ones can be far off, and in four salts with nearly degenerate d orbitals Fe's Mössbauer splittings were mostly 1.6 to 3 times too large."}, "notes": ["The gradients are for atoms at rest. Vzz is the tensor's principal value of largest size. A coupling is the size of eQVzz/h, for the isotope's tabulated quadrupole moment Q (Stone, IAEA, INDC(NDS)-0833, 2021). A site's number counts its element's sites in the structure's order.", "The gradients are those of the magnetic state, whose order, uneven filling of the orbitals or slight distortion can give a site a gradient or an asymmetry that the structure's symmetry forbids. Where it makes a site's atoms differ, the largest is given. An NQR line leaves out the hyperfine field of that order, which would split it.", "The remaining notes are on the crystal's structure and ground state.", "r²SCAN can choose the wrong magnetic order, or give one to a crystal that really has none."], "caution": "The crystal's structure or ground state is in some doubt; see the notes after the results.", "structure": {"cell": {"a": 7.468, "c": 17.825}, "sites": [["Nb", "3a", 0, 0, 0], ["Nb", "9b", 0.1397, 0.8603, 0.8764], ["Si", "3a", 0, 0, 0.4119], ["Se", "3a", 0, 0, 0.2792], ["Se", "3a", 0, 0, 0.776], ["Se", "9b", 0.1496, 0.8504, 0.6163], ["Se", "9b", 0.1591, 0.8409, 0.116]], "relaxed_in": "r²SCAN", "starting_structure": "a guess, made by putting other elements into a structure that a learned potential had relaxed, and scaling its cell"}, "values": {"sites": {"Nb1": {"Vzz_1e21_V_per_m2": 6.17, "asymmetry": 0.0, "Vzz_axis": "along c", "isotope": "93Nb", "quadrupole_coupling_size_MHz": 47.8, "highest_NQR_line_MHz": 7.96}, "Nb2": {"Vzz_1e21_V_per_m2": 3.89, "asymmetry": 0.59, "Vzz_axis": "towards a neighbouring Se", "isotope": "93Nb", "quadrupole_coupling_size_MHz": 30.1, "highest_NQR_line_MHz": 4.87}, "Si": {"Vzz_1e21_V_per_m2": 0.96, "asymmetry": 0.0}, "Se1": {"Vzz_1e21_V_per_m2": 27.6, "asymmetry": 0.0}, "Se2": {"Vzz_1e21_V_per_m2": -2.9, "asymmetry": 0.0}, "Se3": {"Vzz_1e21_V_per_m2": -1.67, "asymmetry": 0.8}, "Se4": {"Vzz_1e21_V_per_m2": 31.1, "asymmetry": 0.01}}}, "ground_state": {"method": "r²SCAN", "program": "dft", "energy_above_hull_meV_per_atom": 62, "magnetic_order": "antiferromagnetic"}, "notes_on_the_results": {"notes": ["By Löwdin's projections, Nb1's d orbitals hold 4.21 electrons, and dxy + dx²−y² − (dxz + dyz)/2 − dz² is +0.24, with z along the axis of Vzz; Nb2's d orbitals hold 4.13 electrons, and dxy + dx²−y² − (dxz + dyz)/2 − dz² is +0.23, with z along the axis of Vzz. These counts move charge from anions to cations, so they compare only between sites with like neighbours, and to about 0.03 electron. A positive imbalance makes Vzz more positive, but uneven p orbitals, which aren't counted, often outweigh it.", "The remaining notes are on the crystal's structure and ground state.", "The crystal's relaxation began in space group F-43m with 13 atoms in the primitive cell, and didn't keep that symmetry.", "Without a U, the gap in r²SCAN of a compound with moments on an open d shell can be several times too narrow."]}, "run_times": {"this_property": ["r²SCAN single point with electric field gradients (26 atoms, 108 k-points, spin-polarised): 64 s on 16 vCPUs (AMD EPYC).", "r²SCAN single point (26 atoms, 108 k-points, spin-polarised): 72 s on 16 vCPUs (AMD EPYC).", "Together these used 36 vCPU-minutes."]}}